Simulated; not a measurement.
{"reaction": "Ti(OMe)4(py) → Ti(OMe)4 + pyridine", "what": "Loss of py from tetramethoxo(pyridine)titanium as a neutral molecule, in the gas", "ligands": {"OMe": "methoxo", "py": "pyridine"}, "about": "Each species is calculated as one uncharged molecule in vacuum, in its lowest form found, whatever its form in a real solid, liquid or vapour. Molecules are chosen to fill series, and some have never been made.", "series": ["Loss of py from M(OMe)4(py) as a neutral molecule, in the gas", "Loss of L from Ti(OMe)4L as a neutral molecule, in the gas", "Loss of py from Ti(py)Z4 as a neutral molecule, in the gas"], "method": {"program": "The DFT code, in Gaussian basis sets, with all electrons and scalar relativity (X2C).", "structures": "Shapes, conformers and spins were searched with the learned potential OrbMol-v2. The lowest few of each spin were then relaxed in PBE0-D3(BJ), which also gave the harmonic vibrations. That used x2c-TZVPPall on C and H, and the energies' basis on other atoms.", "energies": "Single points on those structures, each with a search for lower electronic states, in x2c-TZVPPall (quadruple zeta from K on) with added diffuse functions, and with no counterpoise correction. Open shells are unrestricted, and so is a singlet where that lowers it. Each species has the spin that is lowest in ωB97M-V, which is the main method. ωB97M(2) is a double hybrid.", "CCSD(T)": "On restricted Hartree–Fock orbitals, in x2c-TZVPPall, plus MP2's change on going to x2c-QZVPPall with added diffuse functions. Hf to Hg instead have cc-pwCVTZ-PP and cc-pwCVQZ-PP, with core potentials. The valence is correlated, with any shells just under it, and the rest is frozen. It isn't extrapolated to a complete basis.", "thermal_terms": "An ideal gas at 1 bar, of rigid rotors with PBE0-D3(BJ)'s unscaled harmonic vibrations. The entropy of modes under about 100 cm⁻¹ is damped by Grimme's formula. Only one conformer counts, so entropies and free energies of floppy molecules are rough. All the methods share these terms, and the spin–orbit shift.", "charges_and_bond_orders": "Intrinsic charges and spin populations come from the DFT code's own form of intrinsic atomic orbitals, and bond orders are Wiberg–Mayer indices in similar orbitals.", "spin_orbit_coupling": "Only degenerate radicals' first-order lowering is counted, from their PBE0 orbitals, or for a free atom from the DFT code's built-in PBE atom."}, "check_against_measurements": "This reaction counts as unchecked, as the check had too few cases like it. On 25 measured binding enthalpies of neutral ligands (mostly CO on transition metals, and amines and ethers on group 13), ωB97M-V is off by a mean of 13 kJ/mol (12%), and misses the marks that were set beforehand.", "check_of_the_search": "Of 139 random reactions that were searched again, with 2.5 times the effort and other random starts, 0 of 263 species and 2 of 32 saddles came out over 4 kJ/mol lower. The largest fall in a barrier was 41 kJ/mol (13%). The reaction enthalpies moved by a mean of 0.1 kJ/mol (0.04%). That leaves out 1 whose repeat hadn't ended.", "products_less_reactants": {"enthalpy_at_298_K_kJ_per_mol": {"ωB97M-V": 52.3, "PBE0-D3(BJ)": 47.6, "r²SCAN-D4": 52.2, "ωB97M(2)": 55.8, "CCSD(T)": 60.8}, "agreement": "The 5 values agree on its sign. They span 13 kJ/mol, or 25% of ωB97M-V's.", "its_parts_kJ_per_mol": {"ωB97M-V electronic energy": 57.6, "spin–orbit shift": 0.0, "PBE0-D3(BJ) zero-point energy": -5.8, "heating to 298 K": 0.5}, "PBE0-D3(BJ)_entropy_at_298_K_J_per_mol_K": 177, "ωB97M-V_Gibbs_energy_at_1_bar_kJ_per_mol": {"298 K": 0, "500 K": -35, "700 K": -69}, "D3(BJ)_dispersion's_part_of_PBE0's_value_kJ_per_mol": 22.8}, "the_broken_bond_in_PBE0-D3(BJ)": {"ligand": "py", "distances_Å": {"Ti–N": 2.362}, "bond_order": 0.23, "relaxed_force_constant_N_per_m": 57, "ligand's_intrinsic_charge_e": 0.12, "ligand's_Bader_charge_e": 0.06, "electronic_energy_to_part_the_unrelaxed_fragments_kJ_per_mol": 90, "their_relaxation_afterwards_kJ_per_mol": {"the rest": -36, "the ligand": -1}}, "ceilings_on_the_rate": {"method": "A rough ceiling, as no path was searched: the equilibrium constant, times the rate at which the two products would rejoin if every collision of hard spheres 5 Å across did so, and at most kT/h. A barrier to rejoining, a change of spin or the need to line up makes the real rate lower, perhaps by powers of ten. It's the forward rate alone, in the high-pressure limit, so a small molecule at a reactor's pressure can be far slower, and a surface far faster. The rates aren't checked against measurements, and an error of 10 kJ/mol changes one 8-fold at 300 °C. The methods share their entropies, whose error can be tenfold too, and isn't in the spread.", "200 °C": {"log10_of_the_rate_per_s": {"ωB97M-V": 13.0, "PBE0-D3(BJ)": 13.0, "r²SCAN-D4": 13.0, "ωB97M(2)": 12.7, "CCSD(T)": 12.2}, "spread_across_methods_in_powers_of_ten": 0.8, "at the cap that kT/h sets": ["ωB97M-V", "PBE0-D3(BJ)", "r²SCAN-D4"]}, "300 °C": "In every method it's at the cap that kT/h sets, 10^13.1 per s, so the energies don't limit it.", "400 °C": "In every method it's at the cap that kT/h sets, 10^13.1 per s, so the energies don't limit it."}, "species": [{"species": "Ti(OMe)4(py)", "name": "tetramethoxo(pyridine)titanium", "formula": "C9H17NO4Ti", "spin": "singlet", "starts_relaxed": {"by the learned potential": 56, "by DFT, until clearly higher": 3}, "in_PBE0-D3(BJ)": {"bonds_to_the_centre": [{"ligand": "OMe", "count": 2, "distances_Å": {"Ti–O": 1.816}, "bond_order": 0.91, "relaxed_force_constant_N_per_m": 290, "ligand's_intrinsic_charge_e": -0.41}, {"ligand": "OMe", "count": 2, "distances_Å": {"Ti–O": 1.832}, "bond_order": 0.86, "relaxed_force_constant_N_per_m": 294, "ligand's_intrinsic_charge_e": -0.43}, {"ligand": "py", "count": 1, "distances_Å": {"Ti–N": 2.362}, "bond_order": 0.23, "relaxed_force_constant_N_per_m": 57, "ligand's_intrinsic_charge_e": 0.12}], "angles_degrees": {"N–Ti–O": [81, 83, 179], "O–Ti–O": [98, 99, 117, 118, 119]}, "centre's_charge_e": {"intrinsic": 1.51, "Bader": 2.34}, "dipole_moment_D": 3.69, "highest_filled_level_eV": -7.06, "orbital_gap_eV": 5.67, "zero_point_energy_kJ_per_mol": 676.7, "entropy_at_298_K_J_per_mol_K": 626, "strongest_harmonic_infrared_bands_[cm⁻¹,km/mol]": [[623, 419], [1149, 572], [1166, 295], [1186, 383], [2991, 379]], "atoms_Å": "Ti 0.000 0.000 0.000; C -1.667 1.580 -2.002; O -1.098 0.491 -1.360; H -2.195 2.235 -1.298; H -0.907 2.181 -2.516; H -2.389 1.239 -2.752; C 1.993 -2.171 -0.349; O 1.550 -0.857 -0.468; H 2.208 -2.594 -1.337; H 1.244 -2.804 0.140; H 2.915 -2.211 0.242; C -0.488 0.703 2.836; O -0.050 0.982 1.543; H -1.234 1.441 3.152; H -0.941 -0.293 2.899; H 0.350 0.746 3.541; C -2.102 -2.114 0.237; O -0.937 -1.435 0.573; H -2.590 -1.647 -0.626; H -2.805 -2.110 1.078; H -1.880 -3.157 -0.012; C 1.124 3.070 -0.151; C 1.751 4.200 -0.649; C 2.525 4.083 -1.791; C 2.646 2.839 -2.389; C 1.985 1.763 -1.823; N 1.236 1.877 -0.728; H 0.516 3.094 0.745; H 1.631 5.150 -0.145; H 3.030 4.946 -2.207; H 3.242 2.698 -3.280; H 2.056 0.765 -2.238"}}, {"species": "Ti(OMe)4", "name": "tetramethoxotitanium", "formula": "C4H12O4Ti", "spin": "singlet", "starts_relaxed": {"by the learned potential": 32, "by DFT, until clearly higher": 2}, "in_PBE0-D3(BJ)": {"bonds_to_the_centre": [{"ligand": "OMe", "count": 4, "distances_Å": {"Ti–O": 1.792}, "bond_order": 0.96, "relaxed_force_constant_N_per_m": 346, "ligand's_intrinsic_charge_e": -0.38}], "angles_degrees": {"O–Ti–O": [109, 110]}, "centre's_charge_e": {"intrinsic": 1.51, "Bader": 2.32}, "dipole_moment_D": 0.08, "highest_filled_level_eV": -7.65, "orbital_gap_eV": 7.07, "zero_point_energy_kJ_per_mol": 436.7, "entropy_at_298_K_J_per_mol_K": 522, "strongest_harmonic_infrared_bands_[cm⁻¹,km/mol]": [[644, 595], [1167, 660], [1192, 1171], [3005, 403], [3076, 275]], "atoms_Å": "Ti 0.000 0.000 0.000; C -1.435 -0.094 2.677; O -1.194 -0.239 1.314; H -0.596 0.398 3.181; H -2.335 0.509 2.838; H -1.592 -1.073 3.140; C 0.354 -2.254 -2.008; O 0.362 -1.560 -0.803; H 1.362 -2.606 -2.247; H 0.006 -1.621 -2.831; H -0.305 -3.126 -1.939; C -1.805 1.880 -1.556; O -0.682 1.138 -1.204; H -2.161 1.580 -2.547; H -1.558 2.946 -1.591; H -2.620 1.736 -0.839; C 2.861 0.397 0.924; O 1.514 0.661 0.696; H 3.149 -0.582 0.526; H 3.071 0.407 1.998; H 3.481 1.162 0.447"}}, {"species": "pyridine", "name": "pyridine", "formula": "C5H5N", "smiles": "c1ccncc1", "spin": "singlet"}], "run_times": ["search over shapes, conformers and spins, with the learned potential OrbMol-v2, 3 runs (11 to 32 atoms): 12 to 611 s each on 4 vCPUs (AMD EPYC).", "PBE0-D3(BJ) relaxations and vibrations, in the DFT code (32 atoms): 566 s on 16 vCPUs (AMD EPYC).", "single points in four functionals, with PBE0's charges and bond orders, in the DFT code (32 atoms): 271 s on 16 vCPUs (AMD EPYC).", "PBE0-D3(BJ) relaxations and vibrations, in the DFT code (21 atoms): 201 s on 8 vCPUs (AMD EPYC).", "single points in four functionals, with PBE0's charges and bond orders, in the DFT code (21 atoms): 91 s on 8 vCPUs (AMD EPYC).", "PBE0-D3(BJ) relaxations and vibrations, in the DFT code (11 atoms): 23 s on 4 vCPUs (AMD EPYC).", "single points in four functionals, with PBE0's charges and bond orders, in the DFT code (11 atoms): 44 s on 4 vCPUs (AMD EPYC).", "CCSD(T) in a triple-zeta basis, and MP2 in a quadruple-zeta one, in the DFT code (32 atoms): 69 s on one H200.", "CCSD(T) in a triple-zeta basis, and MP2 in a quadruple-zeta one, in the DFT code (21 atoms): 356 s on 32 vCPUs (AMD EPYC).", "CCSD(T) in a triple-zeta basis, and MP2 in a quadruple-zeta one, in the DFT code (11 atoms): 17 s on 16 vCPUs (AMD EPYC).", "PBE0-D3(BJ) single points of the two unrelaxed fragments, in the DFT code (21 atoms): 21 s on 8 vCPUs (AMD EPYC)."]}